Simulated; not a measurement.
{"conductor": "NbAs (TaAs type)", "space_group": "I4_1md (109)", "shape": "a free-standing (001) film whose faces are the two unlike sides of one cut, with the upper ending in Nb", "atoms_in_the_bare_cut's_repeat": "Nb10As10", "cover_on_the_upper_face": "O", "nominal_thickness_nm_at_r²SCAN's_lattice": 2.95, "series": ["The (001) films of NbAs (TaAs type) whose faces are the two unlike sides of one cut, with the upper ending in Nb, with O on the upper face", "Covers on the 2.95 nm (001) film of NbAs (TaAs type) whose faces are the two unlike sides of one cut, with the upper ending in Nb"], "about": "The ballistic conductance counts the channels that are open along the current, with the atoms at rest. It's the most that this perfect periodic structure could pass, with ideal contacts, and isn't a resistivity: a real line conducts far less once it's longer than a mean free path, and roughness can scatter its surface's states most.", "method": "Plane-wave PAW DFT in VASP, in r²SCAN, PBEsol, RPBE and PBEsol+SOC, at 450 eV, with the datasets O, As and Nb_pv, about 13 Å of vacuum and no dipole correction. The structure is r²SCAN's, and in PBEsol and RPBE it's scaled evenly to that method's own bulk volume, without being relaxed again. PBEsol+SOC adds spin–orbit coupling to PBEsol's converged potential, without further self-consistency. The self-consistent run, which gives the work function, has a Gaussian smearing of 0.06 eV, and k-points that span 60 Å or more. In its fixed potential we took the bands and their slopes at 775 k-points in r²SCAN, on a mesh that is 2 times as fine near the Fermi level. Our own script then continued each level linearly across its cell of that mesh, found the chemical potential at 300 K, and averaged the number of open channels over the electrons' energies. The bulk's values are calculated likewise, along the same direction, with our tests' finer mesh and shorter step, which may still leave them a few per cent too high. The nominal thickness is that of a layer that holds the conductor's atoms at the bulk's mean volume for an atom. The adsorption energy is over the bare film and half of a molecule of O2, at 0 K and with no zero-point energy, so a negative one binds. 1 fΩ m² is 10⁻¹⁵ Ω m², and one quantum is 77.5 µS.", "structure_found_by": "It's a flat cut through the crystal. It keeps r²SCAN's bulk lattice along its plane, in the shortest repeat. PBEsol relaxed all its atoms, both as cut and from a shaken start with no symmetry. The shaken one ended no lower, to within 7 meV, so r²SCAN then relaxed the other. Longer repeats and other packings weren't searched, so it needn't be the lowest form, and a real film might reconstruct or break up. One O atom in each repeat was then set on the upper face at 6 places in turn, and the whole film was shaken and relaxed in PBEsol. Those ended up to 0.57 eV apart, and r²SCAN relaxed the lowest, in any symmetry that it nearly had and that cost it no energy. Other coverages, other orders and starts beneath the face weren't tried. The cover has one atom in each repeat of the bare film, or 8.3 per nm². It's perfectly ordered, so it changes the bands but scatters nothing. Its atoms lie 3.5 Å apart, in rows that are 3.5 Å apart and run at 0° to [010] and 90° to [100]. r²SCAN's relaxation has 0.1 eV of smearing, and k-points that span 40 Å or more. With those it also tried a start with parallel moments and one with mixed signs. No moment of 0.1 μB stayed that lowers the cell by 3 meV, so the final runs start with no spin. The bare film, with which it's compared, is magnetic.", "tests": "Our sums gave free electrons' exact conductance within 1% in one, two and three dimensions, but they can miscount at a node or a small gap, usually upwards, unless the mesh there is very fine. Several metals' bulk conductances are within about 1% of those that a second code, our DFT code, gave by another method, and CoSi's and CuAl2's within 3%. A finer mesh moved most tested bulks' by at most about 1%. In seven films, of Cu, Ru, Mo, NiAl, MoP, CoSi and NbAs, a cutoff of 600 eV, 5 Å more vacuum, denser k-points or a finer mesh for the bands moved r²SCAN's conductance by at most 1.1%, its excess energy by 0.4% and its work function by 0.03 eV (0.7%). ", "lab_check": "The conductance hasn't been checked against measurements. The work functions missed our check, on 24 clean faces of ten elements, in films of 1.5 nm or more, against Derry, Kern and Worth's recommended values (as arXiv:1902.07811 quotes them). On average r²SCAN's were 0.28 eV (5.9%) off, PBEsol's 0.20 eV (4.2%) and RPBE's 0.41 eV (8.7%), mostly too low, where our mark was 5%. Their changes between faces were 38 to 43% off, against a mark of 35%, though about 89% had the right sign.", "doubts": ["Some of these results are doubtful; see the notes after them."], "results": {"r²SCAN": {"ballistic_conductance_along": {"[010]": {"in_quanta_of_2e2_over_h_per_nm_of_width": 6.2, "per_area_of_the_cross_section_per_fOhm_m2": 0.163, "the_bulk's_per_fOhm_m2": 0.0468, "over_the_bulk's": 3.48, "over_the_bare_film's": 0.965, "quanta_with_the_chemical_potential_shifted_by_eV": {"-0.2": 9.38, "-0.1": 7.4, "+0.1": 6.23, "+0.2": 8.41}, "conductivity_over_the_bulk's_if_all_states_had_one_lifetime": 3.06}, "[100]": {"in_quanta_of_2e2_over_h_per_nm_of_width": 6.24, "per_area_of_the_cross_section_per_fOhm_m2": 0.164, "the_bulk's_per_fOhm_m2": 0.0468, "over_the_bulk's": 3.51, "over_the_bare_film's": 0.995, "quanta_with_the_chemical_potential_shifted_by_eV": {"-0.2": 9.46, "-0.1": 7.75, "+0.1": 6.26, "+0.2": 7.44}, "conductivity_over_the_bulk's_if_all_states_had_one_lifetime": 3.17}}, "density_of_states_at_the_chemical_potential_per_eV_and_atom_of_the_conductor": 0.165, "the_bulk's_density_of_states": 0.0445, "mean_of_the_two_faces'_work_functions_eV": 5.25, "adsorption_energy_eV_per_atom": -4.06}, "PBEsol": {"lengths_scaled_by": 0.9915, "ballistic_conductance_along": {"[010]": {"in_quanta_of_2e2_over_h_per_nm_of_width": 6.64, "per_area_of_the_cross_section_per_fOhm_m2": 0.176, "the_bulk's_per_fOhm_m2": 0.0501, "over_the_bulk's": 3.52, "over_the_bare_film's": 0.747, "quanta_with_the_chemical_potential_shifted_by_eV": {"-0.2": 10.4, "-0.1": 8.27, "+0.1": 6.7, "+0.2": 9.52}, "conductivity_over_the_bulk's_if_all_states_had_one_lifetime": 3.09}, "[100]": {"in_quanta_of_2e2_over_h_per_nm_of_width": 6.93, "per_area_of_the_cross_section_per_fOhm_m2": 0.184, "the_bulk's_per_fOhm_m2": 0.0501, "over_the_bulk's": 3.67, "over_the_bare_film's": 0.769, "quanta_with_the_chemical_potential_shifted_by_eV": {"-0.2": 9.76, "-0.1": 7.92, "+0.1": 6.43, "+0.2": 7.7}, "conductivity_over_the_bulk's_if_all_states_had_one_lifetime": 3.15}}, "density_of_states_at_the_chemical_potential_per_eV_and_atom_of_the_conductor": 0.187, "the_bulk's_density_of_states": 0.0483, "mean_of_the_two_faces'_work_functions_eV": 5.16, "adsorption_energy_eV_per_atom": -4.13}, "RPBE": {"lengths_scaled_by": 1.0074, "ballistic_conductance_along": {"[010]": {"in_quanta_of_2e2_over_h_per_nm_of_width": 6.29, "per_area_of_the_cross_section_per_fOhm_m2": 0.164, "the_bulk's_per_fOhm_m2": 0.0495, "over_the_bulk's": 3.32, "over_the_bare_film's": 0.825, "quanta_with_the_chemical_potential_shifted_by_eV": {"-0.2": 10.2, "-0.1": 7.78, "+0.1": 6.56, "+0.2": 9.26}, "conductivity_over_the_bulk's_if_all_states_had_one_lifetime": 2.94}, "[100]": {"in_quanta_of_2e2_over_h_per_nm_of_width": 6.49, "per_area_of_the_cross_section_per_fOhm_m2": 0.169, "the_bulk's_per_fOhm_m2": 0.0495, "over_the_bulk's": 3.42, "over_the_bare_film's": 0.9, "quanta_with_the_chemical_potential_shifted_by_eV": {"-0.2": 9.78, "-0.1": 7.95, "+0.1": 6.38, "+0.2": 7.74}, "conductivity_over_the_bulk's_if_all_states_had_one_lifetime": 3.02}}, "density_of_states_at_the_chemical_potential_per_eV_and_atom_of_the_conductor": 0.19, "the_bulk's_density_of_states": 0.0529, "mean_of_the_two_faces'_work_functions_eV": 5.02, "adsorption_energy_eV_per_atom": -3.7}, "PBEsol+SOC": {"lengths_scaled_by": 0.9915, "ballistic_conductance_along": {"[010]": {"in_quanta_of_2e2_over_h_per_nm_of_width": 6.54, "per_area_of_the_cross_section_per_fOhm_m2": 0.173, "the_bulk's_per_fOhm_m2": 0.0419, "over_the_bulk's": 4.13, "quanta_with_the_chemical_potential_shifted_by_eV": {"-0.2": 10.3, "-0.1": 8.03, "+0.1": 6.55, "+0.2": 9.25}, "conductivity_over_the_bulk's_if_all_states_had_one_lifetime": 3.95}, "[100]": {"in_quanta_of_2e2_over_h_per_nm_of_width": 6.69, "per_area_of_the_cross_section_per_fOhm_m2": 0.177, "the_bulk's_per_fOhm_m2": 0.0419, "over_the_bulk's": 4.23, "quanta_with_the_chemical_potential_shifted_by_eV": {"-0.2": 9.69, "-0.1": 7.76, "+0.1": 6.26, "+0.2": 7.67}, "conductivity_over_the_bulk's_if_all_states_had_one_lifetime": 3.91}}, "density_of_states_at_the_chemical_potential_per_eV_and_atom_of_the_conductor": 0.187, "the_bulk's_density_of_states": 0.0473}}, "agreement_on_the_conductance_per_area": {"[010]": {"range_across_methods_as_percent_of_their_mean": 8, "it_is": "above the bulk's in every method"}, "[100]": {"range_across_methods_as_percent_of_their_mean": 11, "it_is": "above the bulk's in every method"}}, "inside_the_film": {"about": "In r²SCAN. The shares of the conductance along [010] weigh each state by its projections on the atoms' spheres, which favour d orbitals.", "layers": 20, "spacings_of_the_top_layers_in_the_bulk_and_here_A": [[0.968, 1.201], [1.978, 1.913], [0.968, 0.994]], "the_cover": {"atoms_per_nm2": 8.3, "height_over_the_conductor's_highest_atom_A": 1.01, "bonds_within_1.25_times_its_shortest_A": {"Nb": [2.01, 2.01]}, "percent_of_the_conductance": 1.5}, "percent_of_the_conductance_by_layer_from_the_top": [["Nb", 32.9], ["As", 1.5], ["Nb", 6.5], ["As", 0.7], ["Nb", 4.2], ["As", 0.5], ["Nb", 3.6], ["As", 0.3], ["Nb", 3.0], ["As", 0.3], ["Nb", 3.6], ["As", 0.4], ["Nb", 4.3], ["As", 0.9], ["Nb", 6.1], ["As", 1.1], ["Nb", 7.1], ["As", 1.7], ["Nb", 10.3], ["As", 9.4]], "surface_states": {"about": "States with over three quarters of their weight within 5 Å of the outermost atoms. We haven't tested which of them are topological.", "percent_of_the_conductance": 61, "percent_of_the_atoms_that_lie_there": 38}}, "structure_in_r²SCAN": {"repeat_A": [[3.4692, 0.0, 0.0], [0.0, 3.4692, 0.0]], "currents'_directions": {"[010]": [1.0, 0.0, 0.0], "[100]": [0.0, -1.0, 0.0]}, "atoms_A": [["As", 1.734, 0.004, 7.425], ["Nb", 0.0, 1.738, 8.423], ["As", 1.734, 1.738, 10.403], ["Nb", 0.0, 0.004, 11.393], ["As", 0.0, 1.738, 13.368], ["Nb", 1.734, 0.004, 14.343], ["As", 0.0, 0.004, 16.321], ["Nb", 1.734, 1.738, 17.294], ["As", 1.734, 0.004, 19.274], ["Nb", 0.0, 1.738, 20.246], ["As", 1.734, 1.738, 22.224], ["Nb", 0.0, 0.004, 23.196], ["As", 0.0, 1.738, 25.175], ["Nb", 1.734, 0.004, 26.147], ["As", 0.0, 0.004, 28.125], ["Nb", 1.734, 1.738, 29.096], ["As", 1.734, 0.004, 31.071], ["Nb", 0.0, 1.738, 32.066], ["As", 1.734, 1.738, 33.979], ["Nb", 0.0, 0.004, 35.181], ["O", 0.0, 1.738, 36.189]]}, "notes_on_the_results": {"doubts": ["Of the bare film. It has moments in r²SCAN, unlike the bulk in these runs. r²SCAN tends to overestimate a metal's moments, so they may be too large or spurious."]}, "run_times": ["r²SCAN relaxation of a bulk crystal, in VASP, 2 runs (4 atoms): 49 to 277 s each on 16 vCPUs (AMD EPYC).", "r²SCAN bands of a bulk crystal, in VASP (4 atoms): 8,225 s on 32 vCPUs (AMD EPYC).", "PBEsol relaxation of a bulk crystal, in VASP, 2 runs (4 atoms): 22 to 97 s each on 16 vCPUs (AMD EPYC, Intel Xeon).", "PBEsol bands of a bulk crystal, in VASP (4 atoms): 2,937 s on 32 vCPUs (AMD EPYC).", "RPBE relaxation of a bulk crystal, in VASP, 2 runs (4 atoms): 27 to 112 s each on 16 vCPUs (AMD EPYC, Intel Xeon).", "RPBE bands of a bulk crystal, in VASP (4 atoms): 5,113 s on 32 vCPUs (AMD EPYC).", "PBEsol bands with spin–orbit coupling of a bulk crystal, in VASP (4 atoms): 16,429 s on 32 vCPUs (AMD EPYC).", "PBEsol relaxation of a film, in VASP, 9 runs (20 to 21 atoms): 318 to 7,194 s each on 16 vCPUs (AMD EPYC, Intel Xeon).", "r²SCAN relaxation of a film, in VASP, 3 runs (20 to 21 atoms): 5,534 to 12,343 s each on 16 vCPUs (AMD EPYC).", "r²SCAN single point of a film, in VASP, 6 runs (20 to 21 atoms): 2,191 to 8,768 s each on 16 vCPUs (AMD EPYC, Intel Xeon).", "r²SCAN bands of a film, in VASP, 2 runs (20 to 21 atoms): 19,685 to 41,523 s each on 16 vCPUs (AMD EPYC, Intel Xeon).", "r²SCAN single point of a bulk crystal, in VASP (4 atoms): 92 s on 16 vCPUs (AMD EPYC).", "PBEsol bands of a film, in VASP, 2 runs (20 to 21 atoms): 5,555 to 8,036 s each on 16 vCPUs (AMD EPYC).", "PBEsol single point of a film, in VASP, 2 runs (20 atoms): 2,685 to 2,775 s each on 16 vCPUs (AMD EPYC).", "PBEsol single point of a bulk crystal, in VASP (4 atoms): 50 s on 16 vCPUs (AMD EPYC).", "RPBE bands of a film, in VASP, 2 runs (20 to 21 atoms): 6,638 to 10,005 s each on 16 vCPUs (AMD EPYC).", "RPBE single point of a film, in VASP, 2 runs (20 atoms): 2,323 to 2,326 s each on 16 vCPUs (AMD EPYC).", "RPBE single point of a bulk crystal, in VASP (4 atoms): 41 s on 16 vCPUs (AMD EPYC).", "PBEsol relaxation of a film, in VASP, which ended unfinished, 3 runs (21 atoms): 8,306 to 8,757 s each on 16 vCPUs (AMD EPYC).", "r²SCAN relaxation of a molecule, in VASP, 2 runs (2 atoms): 24 to 63 s each on 16 vCPUs (AMD EPYC).", "r²SCAN single point of a molecule, in VASP (2 atoms): 34 s on 16 vCPUs (AMD EPYC).", "PBEsol relaxation of a molecule, in VASP, 2 runs (2 atoms): 14 to 30 s each on 16 vCPUs (AMD EPYC).", "PBEsol single point of a molecule, in VASP (2 atoms): 14 s on 16 vCPUs (AMD EPYC).", "RPBE relaxation of a molecule, in VASP, 2 runs (2 atoms): 17 to 28 s each on 16 vCPUs (AMD EPYC).", "RPBE single point of a molecule, in VASP (2 atoms): 13 s on 16 vCPUs (AMD EPYC).", "PBEsol bands with spin–orbit coupling of a film, in VASP (21 atoms): 41,187 s on 16 vCPUs (Intel Xeon)."]}